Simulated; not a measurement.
{"formula": "La2P3", "space_group": "R-3m", "property": "optical response and colour of a metal", "method": {"name": "r²SCAN", "program": "dft", "known_error": "In our tests on 21 metals, its reflectance near 633 nm missed the measured one by 4 percentage points in the median, but by 19 to 28 in copper, TiN and AuAl₂, and in an earlier test by 38 in VN."}, "notes": ["The spectrum is that of independent particles, without local fields or spin–orbit coupling. The free electrons' damping isn't calculated, but taken as 0.1 eV. The transitions between bands are smeared by 0.1 eV, and their lifetimes, which would smooth peaks and dips, are left out.", "A reflectance is a flat surface's at normal incidence, and the colour is that of its mirror reflection in daylight. They and ε are means over polarisations. The film is free-standing and has that mean ε, and the sunlight is AM1.5G. The sphere is far smaller than the wavelength, and a value for a range is a mean over photon energy. The dip is the lowest clear local minimum from 390 to 750 nm, and its place is only rough.", "r²SCAN misplaces the f levels of La, so the transitions from or to them are unreliable.", "The lowest plasmon is taken as the first energy at which ε₁ rises through zero with an ε₂ under 2, or under 5 if that zero is sharp. The strongest peak of energy loss can lie far higher. Over 8 eV ε₁ often grazes zero, so the plasmon can be many eV wide, and another zero could have counted. Its energy hasn't been tested against measurement."], "values": {"unscreened_plasma_energy_of_free_electrons_eV": 4.14, "least_unscreened_plasma_energy_over_polarisations_eV": 1.05, "polarisation_of_plasmon_and_onset": "across c", "lowest_plasmon_eV": 14.85, "interband_onset_eV": null, "reflectance_percent": {"450 nm": 42, "550 nm": 46, "633 nm": 51, "650 nm": 51}, "permittivity_at_633_nm": {"ε1": 3.6, "ε2": 16}, "dip_in_reflectance": {"wavelength_nm": 440, "reflectance_percent": 42}, "interband_ε2": {"0.5 eV": 31, "0.75 eV": 20, "1 eV": 16, "1.25 eV": 16, "1.5 eV": 16, "2 eV": 16, "3 eV": 13, "5 eV": 7.7}, "colour_CIELAB": {"L*": 74, "a*": 4, "b*": 5, "C*": 6}, "sunlight_absorbed_by_an_opaque_piece_percent": 48, "daylight_through_a_10_nm_film_percent": 30, "width_of_hyperbolic_range_eV": 0.34, "absorption_of_a_small_sphere_in_water_um2_per_um3": {"400 to 700 nm": 15, "700 to 1350 nm": 5.3}, "mean_interband_ε2_from_800_to_2500_nm": 19}, "structure": {"cell": {"a": 4.228, "c": 22.83}, "sites": [["La", "6c", 0, 0, 0.4112], ["P", "3a", 0, 0, 0], ["P", "6c", 0, 0, 0.1692]], "relaxed_in": "r²SCAN", "starting_structure": "a calculated one from the Alexandria database"}, "ground_state": {"method": "r²SCAN", "program": "dft", "energy_above_hull_meV_per_atom": 143, "magnetic_order": "none"}, "notes_on_the_results": {"notes": ["The free electrons' plasma energy is 4.14 eV (5.0 across c and 1.0 along c). The plasmon is given for light polarised across c, where the crystal conducts best. That polarisation's ε₁ first rises through zero at 2.25 eV, but with an ε₂ of 12 that is too damped to count as a plasmon. The lowest zero that is sharp, or has little loss, is the plasmon at 14.85 eV.", "Up to 8 eV, the mean ε₂ of the transitions between bands has a local peak of 31 at 0.5 eV. For light polarised across c, the ε₂ of the transitions between bands is already over 1 at 0.3 eV, the lowest energy that is looked at, so no onset is given. A clear window, in which it stays under 1 just above the plasmon, is looked for only where the plasmon lies under 5 eV.", "At 633 nm, by axis, ε is −2.4 + 16i across c and 16 + 18i along c. Depending on the polarisation, it reflects 53% across c and 47% along c, a contrast of 5 points by the unrounded values.", "The absorption of a small sphere of it in water has no strong, clear peak between 0.5 and 5 eV, but rises to 60 μm² per μm³ by 5 eV. The sphere's plasmon needs ε₁ near −3.5 and a small ε₂.", "From 0.3 eV, the lowest energy that is looked at, to 0.64 eV the crystal is hyperbolic: ε₁ is negative for one polarisation and positive for another, and in both larger in size than ε₂. The loss matters least at 0.31 eV, where ε is −185 + 114i across c and 9.4 + 5.1i along c. Its upper end is set by the negative ε₁, and just beyond it ε is −44 + 44i across c."]}, "run_times": {"this_property": ["r²SCAN single point with independent-particle optics (5 atoms, 500 k-points, 78 bands, k·p interpolation between the k-points): 84 s on 4 vCPUs (Intel Xeon)."]}}